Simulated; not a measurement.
{"film": "amorphous In–Ga oxide (In:Ga = 1:5)", "defect": "none", "method": "Plane-wave PAW DFT in VASP 6.6.1, with the potentials In_d, Ga_d_GW, Zn, O and H, at 450 eV, in a periodic amorphous cell of about 72 metal atoms, made self-consistent at the one k-point (¼, ¼, ¼). Each run begins with a rough one in PBEsol, which in a charged cell gives a BRMIX warning, as it starts from neutral atoms. Every run is a single point at a structure that r²SCAN relaxed in our DFT code, in a cell that a learned potential had quenched. r²SCAN and LAK are meta-GGAs, and HSE06 is a screened hybrid. A shift is a core electron's binding energy, as XPS sees it, less its element's mean in the perfect cell. An initial-state shift has no hole, and is that of the depth of r²SCAN's 1s level, for the metals too. A shift with the hole comes from the cost in total energy of taking an electron from one atom's O 1s, In 3d, Ga 2p or Zn 2p shell and out of the cell, while the valence electrons relax, without spin, and the atoms and the other core electrons are held. That cost less the 1s level's depth is set against its mean over eight O, or two atoms of that metal, drawn at random from the perfect cell, and the difference is added to the initial-state shift. So a cell's drawn atoms of one element have the same mean shift in every method, and the methods' agreement on the metals is partly by construction. The crystals were relaxed in r²SCAN in VASP, and then run likewise. In, Ga and Zn count as bonded to O within 2.65, 2.35 and 2.5 Å, and to H within 2.45, 2.2 and 2.25, and H to O within 1.3.", "film's_making": "The film is modelled by 8 cubic, periodic and stoichiometric cells of 180 atoms, with no surface and no hydrogen of their own. A learned potential cooled each from a melt, at 10 K/ps from 1,900 to 700 K, at no pressure. r²SCAN relaxed the cells to zero pressure, though a cube keeps a shear stress of about 1 GPa, and aged them: it put a vacancy (neutral, and +2) or a proton at each O, or a hydride beside each metal atom, relaxed, undid that and relaxed again, and kept any form that was over 0.04 eV lower with no O–O or metal–metal bond. A wider search can still find lower ones. A sputtered or ALD film isn't made so, and its structure may differ.", "known_errors": "An initial-state shift can have the wrong sign beside a defect: in our first 450 or so defects, r²SCAN's hole added 0.4 to 1.0 eV at a hydroxyl, and took 0.3 to 1.0 eV from a metal with trapped electrons, 0.2 ± 0.1 from a hydride's metal and 0.1 ± 0.2 from an O beside a vacancy. Beside a charged defect that was alone, with no free carriers, the shifts would be roughly 0.2 eV higher for each positive charge and lower for each negative one, which can be 100% of them, and that isn't added. The few drawn atoms leave the zero of the shifts with a hole unsure by about 0.04 eV, or 8% of a shift of 0.5 eV. In five defects' cells, a cutoff of 600 eV or four k-points moved r²SCAN's shifts by at most 0.01 eV, or 2% of their mean size. Between gases, such shifts were within about 5% of those of PySCF with all electrons, though each metal had only two or three gases. No larger cell was tried, and no second code has repeated a film.", "lab_check": "Against hydroxyls' measured O 1s shifts in eight crystalline hydroxides and oxyhydroxides, r²SCAN's were 14% (0.16 eV) off on average, mostly too small, which passes our bar of 25%. LAK's and HSE06's were 12% off. In amorphous InGaZnO₄, ZnGa₂O₄ and ZnAl₂O₄, seven separations of O 1s from a metal's line, less the same in that metal's own oxide, were 92% (0.23 eV) off in r²SCAN, which misses that bar, though the sources themselves scatter by 0.1 to 0.3 eV. The shifts of metal–metal bonds in GaSe and InSe had the right sign and were 33% too small, but are too few for a test. No shift at a vacancy or a hydride was checked.", "series": "XPS shifts: perfect cells of amorphous In–Ga oxide (In:Ga = 1:5)", "cell": {"name": "cell 8", "atoms": "In12 Ga60 O108", "side_Å": 12.98, "film's_density_g/cm³": 5.5}, "atoms": [{"line": "In 3d of atom 0", "neighbours": "O at 2.11, 2.14, 2.17, 2.17, 2.20 and 2.35 Å; nearest metal Ga at 3.17 Å", "initial-state_shift_in_r²SCAN_eV": -0.31, "shift_with_the_hole_eV": {"r²SCAN": -0.26, "LAK": -0.26, "HSE06": -0.28}}, {"line": "In 3d of atom 3", "neighbours": "O at 2.03, 2.13, 2.21, 2.24, 2.36 and 2.43 Å; nearest metal Ga at 3.07 Å", "initial-state_shift_in_r²SCAN_eV": 0.32, "shift_with_the_hole_eV": {"r²SCAN": 0.27, "LAK": 0.27, "HSE06": 0.29}}, {"line": "Ga 2p of atom 28", "neighbours": "O at 1.90, 1.91, 1.92, 1.93 and 1.96 Å; nearest metal Ga at 2.89 Å", "initial-state_shift_in_r²SCAN_eV": -0.24, "shift_with_the_hole_eV": {"r²SCAN": -0.24, "LAK": -0.25, "HSE06": -0.23}}, {"line": "Ga 2p of atom 64", "neighbours": "O at 1.85, 1.89, 1.93, 1.97 and 2.00 Å; nearest metal Ga at 2.91 Å", "initial-state_shift_in_r²SCAN_eV": -0.01, "shift_with_the_hole_eV": {"r²SCAN": -0.02, "LAK": -0.01, "HSE06": -0.02}}, {"line": "O 1s of atom 79", "neighbours_(and_how_many_O_each_metal_has)": "Ga at 1.86 Å (4 O), Ga at 1.87 Å (4 O), In at 2.17 Å (6 O)", "initial-state_shift_in_r²SCAN_eV": -0.36, "shift_with_the_hole_eV": {"r²SCAN": -0.35, "LAK": -0.35, "HSE06": -0.36}}, {"line": "O 1s of atom 97", "neighbours_(and_how_many_O_each_metal_has)": "Ga at 1.81 Å (4 O), Ga at 1.84 Å (4 O), In at 2.25 Å (6 O)", "initial-state_shift_in_r²SCAN_eV": -0.07, "shift_with_the_hole_eV": {"r²SCAN": 0.02, "LAK": 0.02, "HSE06": 0.02}}, {"line": "O 1s of atom 102", "neighbours_(and_how_many_O_each_metal_has)": "Ga at 1.88 Å (4 O), Ga at 1.90 Å (5 O), Ga at 1.91 Å (5 O)", "initial-state_shift_in_r²SCAN_eV": 0.52, "shift_with_the_hole_eV": {"r²SCAN": 0.57, "LAK": 0.58, "HSE06": 0.6}}, {"line": "O 1s of atom 135", "neighbours_(and_how_many_O_each_metal_has)": "Ga at 1.84 Å (4 O), Ga at 1.85 Å (4 O), In at 2.19 Å (6 O)", "initial-state_shift_in_r²SCAN_eV": -0.04, "shift_with_the_hole_eV": {"r²SCAN": -0.04, "LAK": -0.02, "HSE06": -0.03}}, {"line": "O 1s of atom 139", "neighbours_(and_how_many_O_each_metal_has)": "Ga at 1.89 Å (5 O), Ga at 1.95 Å (6 O), Ga at 2.02 Å (5 O)", "initial-state_shift_in_r²SCAN_eV": -0.09, "shift_with_the_hole_eV": {"r²SCAN": -0.31, "LAK": -0.3, "HSE06": -0.33}}, {"line": "O 1s of atom 155", "neighbours_(and_how_many_O_each_metal_has)": "Ga at 1.84 Å (5 O), Ga at 1.87 Å (4 O), Ga at 1.97 Å (6 O)", "initial-state_shift_in_r²SCAN_eV": -0.2, "shift_with_the_hole_eV": {"r²SCAN": -0.11, "LAK": -0.1, "HSE06": -0.1}}, {"line": "O 1s of atom 160", "neighbours_(and_how_many_O_each_metal_has)": "Ga at 1.82 Å (4 O), Ga at 1.92 Å (5 O), Ga at 2.02 Å (5 O)", "initial-state_shift_in_r²SCAN_eV": -0.4, "shift_with_the_hole_eV": {"r²SCAN": -0.4, "LAK": -0.43, "HSE06": -0.41}}, {"line": "O 1s of atom 174", "neighbours_(and_how_many_O_each_metal_has)": "Ga at 1.84 Å (5 O), Ga at 1.96 Å (5 O), Ga at 1.98 Å (5 O), Ga at 2.21 Å (5 O)", "initial-state_shift_in_r²SCAN_eV": -0.04, "shift_with_the_hole_eV": {"r²SCAN": -0.05, "LAK": -0.07, "HSE06": -0.05}}], "initial-state_shifts_of_all_its_atoms_in_r²SCAN_eV": {"In": {"atoms": 12, "standard_deviation": 0.31, "least": -0.57, "most": 0.35, "mean_by_neighbours,_where_three_or_more_have_them": {"the 5 with 5 O": 0.12, "the 6 with 6 O": -0.16}}, "Ga": {"atoms": 60, "standard_deviation": 0.21, "least": -0.46, "most": 0.71, "mean_by_neighbours,_where_three_or_more_have_them": {"the 34 with 4 O": 0.02, "the 23 with 5 O": 0.0, "the 3 with 6 O": -0.17}}, "O": {"atoms": 108, "standard_deviation": 0.34, "least": -1.29, "most": 0.89, "mean_by_neighbours,_where_three_or_more_have_them": {"the 50 with Ga3": 0.05, "the 4 with Ga4": 0.25, "the 6 with In2Ga": -0.5, "the 3 with In2Ga2": 0.34, "the 38 with InGa2": -0.01, "the 3 with InGa3": -0.11}}}, "mean_binding_energy_of_O_1s_less_a_metal_line's,_less_the_same_in_its_crystalline_oxide_eV": {"In 3d, against In₂O₃": {"r²SCAN": 0.29, "LAK": 0.3, "HSE06": 0.27}, "Ga 2p, against β-Ga₂O₃": {"r²SCAN": -0.17, "LAK": -0.16, "HSE06": -0.17}}, "mean_seconds_for_one_hole_on_16_vCPUs,_with_the_last_two_starting_from_r²SCAN's_orbitals": {"the start in PBEsol": 297, "r²SCAN": 451, "LAK": 502, "HSE06": 3256}, "run_times": ["r²SCAN ground state, with core levels and field gradients, in VASP (180 atoms): 735 s on 16 vCPUs (Intel Xeon).", "single points with a core hole in r²SCAN, then LAK, then HSE06, in VASP, 12 runs (180 atoms): 3,328 to 5,392 s each on 16 vCPUs (AMD EPYC, Intel Xeon).", "LAK ground state, with core levels and field gradients, in VASP (180 atoms): 1,049 s on 16 vCPUs (AMD EPYC).", "HSE06 ground state, with core levels and field gradients, in VASP (180 atoms): 3,678 s on 16 vCPUs (Intel Xeon)."]}